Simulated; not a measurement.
{"formula": "GaS", "space_group": "P6_3/mmc", "property": "spin–orbit splittings at the band edges", "method": {"name": "r²SCAN with spin–orbit coupling", "program": "dft", "known_error": "In our tests on 11 semiconductors with no atom heavier than tellurium, r²SCAN's split-off energies were typically 5% under the measured ones (in Carrier and Wei, arXiv:cond-mat/0403409), while its gaps are usually too narrow, and its spin splittings have had only one test against measurement (Sakano et al., arXiv:1205.3005)."}, "notes": ["The bands, and so the gap, were made self-consistent with spin–orbit coupling, with no atom moved.", "The crystal has an inversion, which with time reversal keeps every level twofold, so no band's spins are split.", "Coordinates of k are in the reciprocal axes of the conventional cell.", "The remaining notes are on the crystal's structure and ground state.", "The gap in r²SCAN+rVV10 is typically 20 to 30% too narrow, by our tests."], "structure": {"cell": {"a": 3.581, "c": 15.507}, "sites": [["Ga", "4e", 0, 0, 0.1714], ["S", "4f", "1/3", "2/3", 0.1024]], "relaxed_in": "r²SCAN+rVV10", "starting_structure": "a calculated one from the Materials Project"}, "values": {"r²SCAN_gap_without_the_coupling_eV": 1.94, "r²SCAN_gap_with_the_coupling_eV": 1.94, "valence_top_at": "Γ", "conduction_bottom_at": "near k = (0.5, 0, 0.47)", "valence_spin_splitting_meV": 0, "valence_spin_splitting_coefficient_α_eV_Å": 0, "conduction_spin_splitting_meV": 0, "conduction_spin_splitting_coefficient_α_eV_Å": 0}, "measured": ["Measured: band gap 2.5 eV."], "ground_state": {"method": "r²SCAN+rVV10", "program": "dft", "energy_above_hull_meV_per_atom": 0, "magnetic_order": "none"}, "notes_on_the_results": {"notes": ["Without the coupling, neither edge is a threefold level that lies clear of the other bands, so no split-off energy is given."]}, "run_times": {"this_property": ["r²SCAN single point, 2 runs (8 atoms): 2 s (98 k-points) and 3 s (363 k-points) on 4 vCPUs (AMD EPYC).", "r²SCAN single point with band energies, 4 runs (8 atoms, 98 k-points): from 2 s (bands at 17 k-points) to 4 s (bands at 53 k-points) on 4 vCPUs (AMD EPYC), summing to 10 s.", "r²SCAN+SOC single point with band energies (8 atoms, 98 k-points, with a search for the band edges): 30 s on 16 vCPUs (AMD EPYC).", "Together these used 9.0 vCPU-minutes."]}}